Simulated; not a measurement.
{"material": "amorphous SiO₂/largely crystalline HfO₂ with an oxide layer of 75% W and 25% Lu", "family": "dipole layers between amorphous silica and largely crystalline hafnia", "design": {"dopant": "Lu", "codopant": "W", "share": 75}, "added_cations_1e14_per_cm2": {"Lu": 1.81, "W": 5.44}, "method": "Learned potentials made this structure. NEP89 quenched the two films, and PET-MAD relaxed them, and then, with every mass set to 25 u, melted the middle of the stack at 5000 K, held it at 3200 K for 4.5 ps, cooled it to 1400 K in 9 ps and then to 100 K, and relaxed it. r²SCAN at 500 eV (PAW, Γ point, dipole correction) then relaxed it for up to 12 steps, towards 0.12 eV/Å. Atoms tagged 0 stayed where the potentials put them, and those tagged 2 moved as one body. The undoped stacks' and crystalline oxides' values were calculated beforehand in the DFT code, with the same PAW files. A threshold shift is the vacuum step of a blank, which is the same stack with a layer of HfO₂, less this stack's.", "check_against_measurements": "This method missed its check: for six elements, differences between mean shifts were 0.32 V off, where 0.25 was allowed and predicting no change gives 0.44. That supports a large change's direction, and not its size. The other quantities are unchecked. No measured shift was compared for Lu. No measured shift was compared for W.", "limits": "There is no silicon channel, gate metal or fixed charge, and the layer was put at the interface by hand. The potentials have no explicit long-range electrostatics. PET-MAD's energies favour large dipoles more than r²SCAN's do, so it probably exaggerates differences between layers. The slab's free faces can set its gap. The melt's height is fixed by an assumed volume for each oxide, which the added thickness mostly repeats.", "note": "This is one small glass. Its step scatters from glass to glass by 0.6 to 1.2 V, depending on the layer, so only the mean of many is a prediction. A state's shares are as the DFT code divides it among the atoms, and another division would give other shares.", "zero_of_the_shifts": "The blank only adds HfO₂ to HfO₂, which should shift nothing, yet its vacuum step lies 0.26 ± 0.05 V from that of the stack with no layer, for an unknown cause. So the zero of these shifts is unsure by about that much, and those from the blank were mostly more negative than the measured ones. This layer's mean shift is negative from the blank and positive from the stack with no layer, so the calculation doesn't show which way it moves a threshold.", "threshold_shift_of_all_cells_V": {"mean": -0.038, "standard_error": 0.074, "cells": 126, "mean_from_the_stack_with_no_layer": 0.243}, "r2SCAN": {"vacuum_step_hafnia_less_silica_eV": -0.93, "slab_gap_eV": 2.61, "highest_filled_state_shares": {"O": 0.95, "Si": 0.0, "Hf": 0.04, "Lu": 0.0, "W": 0.0}, "lowest_empty_state_shares": {"O": 0.39, "Si": 0.01, "Hf": 0.04, "Lu": 0.0, "W": 0.56}, "threshold_shift_V": 0.476, "largest_force_left_eV_per_angstrom": 0.106, "dopants": {"Lu": {"effective_coordination_number": 4.64, "oxygen_bond_angstrom": 2.164, "share_of_its_oxygens_on_Si": 0.55, "share_of_its_oxygens_on_Hf": 0.18}, "W": {"effective_coordination_number": 4.71, "oxygen_bond_angstrom": 1.838, "share_of_its_oxygens_on_Si": 0.15, "share_of_its_oxygens_on_Hf": 0.5}}, "Si_O_Si_bridges": 43, "oxygens_on_one_Si": 10, "O_O_bonds": 0}, "structure_from_the_learned_potentials": {"cell_angstrom": [10.5, 10.5, 31.0], "elements": "O O Si Si Si O O O Si O O Si O O Si O Si O Si Si O O O O O Si O Si O O O O Si O Si Si O O Si O O O O Si O O O O O O Si O O Si O O O O O O Si O Si O Si Si O O O Si Si O O O O O O O Hf O O Hf O Hf O Hf Hf O Hf O Hf Hf O O Hf O O O Hf O O O O O O Hf O O Hf O O Hf O O Hf O Hf O Hf O Hf Hf Hf O Hf O Hf O O O Hf O O O O O O O O O Hf O O Hf Lu O O W W O O O O O O O O O O W O W O W O W O O O O O O Lu", "tags": "11100011100110011011101000011110000000100010011110101111001111101011100022111121112122111221121122212221122111211111211112212211121212112211111211111111111111111111111111111", "positions_angstrom": [[6.914, 9.376, 10.917], [9.811, 10.11, 11.67], [0.536, 6.308, 11.037], [5.177, 0.056, 7.151], [10.236, 8.836, 7.537], [8.065, 0.122, 8.85], [2.797, 3.085, 12.473], [1.643, 10.176, 10.438], [6.954, 8.435, 12.229], [1.141, 4.42, 7.93], [4.697, 5.555, 5.97], [2.154, 3.785, 11.126], [0.625, 3.392, 13.581], [2.021, 5.082, 5.566], [1.091, 3.98, 6.364], [0.487, 7.891, 11.465], [2.918, 7.965, 14.371], [6.965, 6.523, 7.114], [0.255, 9.351, 10.614], [5.516, 4.755, 10.053], [1.093, 6.469, 9.526], [5.476, 10.496, 8.714], [8.096, 6.967, 9.456], [4.266, 1.364, 6.752], [8.49, 2.088, 7.121], [3.159, 6.142, 6.096], [2.283, 10.496, 5.78], [6.733, 0.046, 9.774], [1.283, 8.335, 14.643], [1.45, 2.452, 10.45], [4.782, 6.01, 10.946], [9.384, 10.019, 6.741], [2.674, 8.983, 6.294], [4.204, 9.258, 6.872], [2.622, 1.268, 6.764], [8.585, 3.684, 6.777], [8.774, 4.814, 7.958], [2.877, 6.382, 7.683], [2.246, 1.086, 9.934], [6.706, 0.15, 6.545], [2.934, 7.616, 5.412], [1.292, 8.655, 7.126], [5.945, 4.032, 15.405], [8.154, 0.487, 7.272], [1.854, 2.555, 6.186], [7.741, 7.056, 12.012], [2.886, 4.518, 9.804], [5.43, 8.024, 12.556], [4.981, 3.438, 10.801], [9.471, 7.399, 7.344], [5.035, 1.861, 11.207], [7.084, 4.106, 6.187], [7.07, 4.872, 10.547], [7.748, 8.712, 15.296], [6.467, 1.4, 10.585], [3.072, 7.284, 12.876], [10.009, 3.853, 5.931], [5.543, 4.683, 8.334], [0.483, 1.214, 14.665], [9.594, 5.569, 11.092], [8.104, 6.074, 10.796], [4.882, 5.638, 13.677], [0.308, 8.211, 15.997], [2.164, 1.002, 8.324], [4.536, 6.674, 12.424], [2.068, 5.464, 8.747], [1.432, 5.134, 11.732], [3.768, 1.208, 10.426], [7.559, 9.021, 13.659], [8.352, 6.4, 7.976], [6.032, 5.204, 6.86], [10.206, 9.215, 9.117], [9.326, 3.369, 23.943], [1.82, 10.229, 23.324], [5.33, 6.072, 16.972], [10.169, 5.99, 14.172], [1.657, 1.431, 17.561], [2.176, 4.92, 18.242], [3.263, 8.63, 23.773], [6.776, 8.605, 18.392], [7.631, 4.527, 22.038], [8.622, 4.96, 20.326], [9.905, 8.713, 25.588], [5.86, 3.837, 22.77], [1.851, 1.634, 25.249], [3.032, 1.593, 23.586], [0.2, 5.37, 18.042], [4.949, 5.791, 22.802], [3.078, 2.934, 17.958], [4.08, 3.411, 23.739], [8.637, 1.45, 23.739], [0.497, 0.066, 21.717], [2.774, 8.323, 21.807], [6.761, 4.785, 24.484], [5.911, 10.496, 22.661], [4.361, 1.352, 18.531], [9.717, 7.063, 23.702], [7.163, 7.776, 25.514], [5.888, 6.649, 24.563], [0.127, 6.848, 16.742], [9.831, 10.204, 23.448], [1.456, 3.585, 23.45], [1.932, 8.681, 25.403], [6.802, 2.036, 23.16], [1.936, 9.818, 19.659], [0.577, 6.956, 25.163], [1.674, 6.845, 23.464], [9.843, 1.781, 22.019], [7.06, 6.731, 17.905], [2.305, 5.094, 21.591], [1.843, 5.06, 25.472], [5.542, 2.411, 19.824], [7.483, 3.239, 19.753], [4.663, 6.929, 20.046], [8.785, 1.918, 18.926], [3.409, 4.075, 16.052], [8.67, 5.273, 23.704], [10.104, 3.533, 19.542], [0.955, 3.337, 21.354], [2.428, 3.145, 19.861], [0.886, 6.925, 21.418], [2.974, 5.206, 23.764], [0.463, 3.418, 25.144], [9.631, 0.315, 17.662], [8.333, 8.572, 24.109], [9.847, 1.452, 25.431], [5.829, 10.254, 17.855], [10.108, 5.083, 21.928], [0.043, 8.665, 21.339], [7.33, 10.366, 24.107], [3.507, 5.151, 19.92], [9.867, 5.243, 25.484], [5.043, 1.442, 21.5], [5.347, 8.421, 23.326], [7.392, 6.939, 23.067], [2.264, 7.078, 19.745], [3.893, 6.796, 24.824], [4.258, 0.053, 24.011], [0.212, 4.095, 16.36], [7.301, 6.51, 20.078], [6.211, 7.584, 21.46], [7.302, 9.229, 21.804], [4.674, 3.937, 18.578], [0.639, 10.302, 25.037], [0.026, 9.976, 13.567], [6.98, 0.882, 19.06], [9.452, 8.98, 15.381], [1.968, 1.859, 13.761], [7.089, 2.598, 15.656], [1.962, 0.348, 12.86], [3.248, 1.657, 14.96], [1.073, 9.161, 17.093], [1.97, 1.625, 21.856], [3.246, 6.707, 15.392], [5.75, 1.543, 16.385], [3.828, 9.218, 14.677], [8.266, 2.474, 17.032], [4.905, 9.278, 20.887], [4.962, 4.042, 20.97], [10.102, 4.353, 14.69], [6.673, 9.755, 15.952], [4.527, 5.331, 15.535], [7.297, 1.476, 14.342], [0.811, 0.068, 18.269], [7.6, 7.292, 16.008], [3.481, 8.525, 19.951], [4.114, 9.111, 18.341], [8.386, 3.838, 14.692], [5.004, 1.381, 12.724], [10.437, 0.823, 19.817], [10.309, 6.25, 19.788], [8.552, 5.378, 18.112], [5.105, 0.386, 14.491]]}, "structure_after_r2SCAN": {"cell_angstrom": [10.5, 10.5, 31.0], "elements": "O O Si Si Si O O O Si O O Si O O Si O Si O Si Si O O O O O Si O Si O O O O Si O Si Si O O Si O O O O Si O O O O O O Si O O Si O O O O O O Si O Si O Si Si O O O Si Si O O O O O O O Hf O O Hf O Hf O Hf Hf O Hf O Hf Hf O O Hf O O O Hf O O O O O O Hf O O Hf O O Hf O O Hf O Hf O Hf O Hf Hf Hf O Hf O Hf O O O Hf O O O O O O O O O Hf O O Hf Lu O O W W O O O O O O O O O O W O W O W O W O O O O O O Lu", "tags": "11100011100110011011101000011110000000100010011110101111001111101011100022111121112122111221121122212221122111211111211112212211121212112211111211111111111111111111111111111", "positions_angstrom": [[6.889, 9.512, 10.903], [9.787, 10.221, 11.571], [0.516, 6.38, 11.002], [5.177, 0.056, 7.151], [10.236, 8.836, 7.537], [8.065, 0.122, 8.85], [2.831, 3.241, 12.466], [1.664, 10.228, 10.453], [6.934, 8.574, 12.195], [1.141, 4.42, 7.93], [4.697, 5.555, 5.97], [2.149, 3.861, 11.11], [0.67, 3.679, 13.574], [2.021, 5.082, 5.566], [1.091, 3.98, 6.364], [0.467, 7.956, 11.406], [2.84, 8.259, 14.133], [6.965, 6.523, 7.114], [0.266, 9.406, 10.594], [5.503, 4.871, 10.029], [1.067, 6.477, 9.484], [5.476, 10.496, 8.714], [8.093, 7.018, 9.434], [4.266, 1.364, 6.752], [8.49, 2.088, 7.121], [3.159, 6.142, 6.096], [2.283, 10.496, 5.78], [6.728, 0.136, 9.747], [1.231, 8.716, 14.458], [1.448, 2.506, 10.469], [4.71, 6.174, 10.779], [9.384, 10.019, 6.741], [2.674, 8.983, 6.294], [4.204, 9.258, 6.872], [2.622, 1.268, 6.764], [8.585, 3.684, 6.777], [8.774, 4.814, 7.958], [2.877, 6.382, 7.683], [2.25, 1.145, 9.935], [6.706, 0.15, 6.545], [2.934, 7.616, 5.412], [1.292, 8.655, 7.126], [5.842, 4.323, 15.179], [8.154, 0.487, 7.272], [1.854, 2.555, 6.186], [7.794, 7.235, 12.004], [2.896, 4.536, 9.787], [5.422, 8.115, 12.462], [4.981, 3.575, 10.808], [9.471, 7.399, 7.344], [5.057, 1.995, 11.135], [7.084, 4.106, 6.187], [7.025, 5.024, 10.602], [7.713, 9.056, 15.217], [6.469, 1.544, 10.463], [2.997, 7.568, 12.64], [10.009, 3.853, 5.931], [5.543, 4.683, 8.334], [0.464, 1.537, 14.691], [9.573, 5.638, 11.098], [8.098, 6.196, 10.816], [4.697, 5.794, 13.466], [0.295, 8.632, 15.839], [2.164, 1.002, 8.324], [4.434, 6.863, 12.238], [2.068, 5.464, 8.747], [1.443, 5.228, 11.685], [3.779, 1.318, 10.394], [7.461, 9.271, 13.59], [8.352, 6.4, 7.976], [6.032, 5.204, 6.86], [10.206, 9.215, 9.117], [9.195, 3.94, 23.727], [1.689, 10.8, 23.108], [5.254, 6.435, 16.698], [10.224, 6.328, 13.998], [1.52, 1.956, 17.346], [2.1, 5.428, 18.058], [3.132, 9.2, 23.557], [6.687, 9.04, 18.272], [7.51, 5.076, 21.847], [8.514, 5.483, 20.151], [9.774, 9.284, 25.372], [5.738, 4.408, 22.575], [1.72, 2.205, 25.033], [2.901, 2.164, 23.37], [0.12, 5.826, 17.907], [4.816, 6.365, 22.583], [2.979, 3.391, 17.813], [3.949, 3.982, 23.523], [8.506, 2.021, 23.522], [0.352, 0.632, 21.517], [2.687, 8.856, 21.58], [6.63, 5.356, 24.268], [5.78, 11.061, 22.461], [4.277, 1.852, 18.366], [9.586, 7.634, 23.486], [7.032, 8.347, 25.298], [5.757, 7.22, 24.346], [0.106, 7.28, 16.579], [9.7, 10.775, 23.232], [1.324, 4.156, 23.234], [1.801, 9.252, 25.187], [6.673, 2.592, 22.91], [1.854, 10.346, 19.428], [0.446, 7.526, 24.947], [1.543, 7.416, 23.248], [9.657, 2.336, 21.762], [6.911, 7.148, 17.783], [2.19, 5.661, 21.368], [1.712, 5.631, 25.256], [5.446, 2.93, 19.649], [7.397, 3.748, 19.59], [4.57, 7.468, 19.795], [8.681, 2.414, 18.799], [3.266, 4.381, 15.87], [8.54, 5.844, 23.488], [10.018, 4.07, 19.359], [0.846, 3.907, 21.145], [2.328, 3.672, 19.691], [0.784, 7.484, 21.201], [2.843, 5.776, 23.548], [0.332, 3.988, 24.928], [9.507, 0.774, 17.486], [8.202, 9.143, 23.893], [9.716, 2.023, 25.215], [5.783, 10.7, 17.753], [9.995, 5.649, 21.74], [-0.054, 9.224, 21.131], [7.199, 10.937, 23.891], [3.415, 5.685, 19.711], [9.736, 5.814, 25.268], [4.863, 1.991, 21.315], [5.216, 8.992, 23.11], [7.255, 7.511, 22.853], [2.156, 7.625, 19.51], [3.762, 7.367, 24.608], [4.128, 0.624, 23.795], [0.096, 4.522, 16.25], [7.182, 7.003, 19.922], [6.091, 8.152, 21.24], [7.172, 9.799, 21.587], [4.576, 4.43, 18.394], [0.508, 10.873, 24.821], [-0.092, 10.379, 13.488], [6.904, 1.373, 18.948], [9.399, 9.364, 15.263], [1.965, 2.122, 13.796], [7.074, 2.965, 15.48], [1.87, 0.664, 12.812], [3.275, 1.827, 14.946], [1.023, 9.658, 16.877], [1.81, 2.188, 21.659], [3.135, 6.996, 15.153], [5.786, 1.894, 16.262], [3.804, 9.47, 14.432], [8.197, 2.986, 16.904], [4.786, 9.848, 20.615], [4.87, 4.59, 20.764], [10.073, 4.709, 14.555], [6.644, 10.105, 15.857], [4.412, 5.616, 15.334], [7.406, 1.776, 14.249], [0.698, 0.57, 18.046], [7.576, 7.645, 15.924], [3.364, 9.067, 19.707], [4.03, 9.604, 18.085], [8.346, 4.222, 14.489], [5.068, 1.547, 12.654], [10.368, 1.352, 19.603], [10.208, 6.792, 19.592], [8.439, 5.864, 17.969], [5.112, 0.61, 14.427]]}, "run_times": ["melt and quench of 2 cells with the learned potential PET-MAD, 64 runs (173 atoms): 2,756 to 6,761 s each on 4 vCPUs (AMD EPYC, Intel Xeon).", "r²SCAN relaxation, 127 runs (173 atoms): 136 to 1,190 s each on 16 vCPUs (AMD EPYC, Intel Xeon).", "HSE06 single point, 4 runs (173 atoms): 491 to 932 s each on 16 vCPUs (AMD EPYC, Intel Xeon)."]}